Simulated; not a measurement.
{"formula": "Ni5AuZn4", "space_group": "P4/mmm", "property": "electric field gradients and quadrupole couplings", "method": {"name": "r²SCAN", "program": "our DFT code", "known_error": "These runs use's own PAW data, which differ from the ground state's."}, "notes": ["The gradients are for atoms at rest. Vzz is the tensor's principal value of largest size. A coupling is the size of eQVzz/h, for the isotope's tabulated quadrupole moment Q (Stone, IAEA, INDC(NDS)-0833, 2021). A site's number counts its element's sites in the structure's order.", "Spin–orbit coupling is left out, which can move the gradients at and beside Au. In our tests it moved some heavy elements' by next to nothing, and Bi's in Bi₂Se₃ by over half."], "caution": "Some of these results are doubtful; see the notes after them.", "structure": {"cell": {"a": 2.88, "c": 14.51}, "sites": [["Ni", "1a", 0, 0, 0], ["Ni", "2g", 0, 0, 0.1919], ["Ni", "2g", 0, 0, 0.3818], ["Au", "1d", 0.5, 0.5, 0.5], ["Zn", "2h", 0.5, 0.5, 0.096], ["Zn", "2h", 0.5, 0.5, 0.2893]], "relaxed_in": "r²SCAN", "starting_structure": "a calculated one from the Alexandria database"}, "values": {"sites": {"Ni1": {"Vzz_1e21_V_per_m2": -0.14, "asymmetry": 0.0, "isotope": "61Ni", "quadrupole_coupling_size_MHz": 0.543, "highest_NQR_line_MHz": 0.271}, "Ni2": {"Vzz_1e21_V_per_m2": -0.69, "asymmetry": 0.0, "isotope": "61Ni", "quadrupole_coupling_size_MHz": 2.7, "highest_NQR_line_MHz": 1.35}, "Ni3": {"Vzz_1e21_V_per_m2": -0.04, "asymmetry": 0.0, "isotope": "61Ni", "quadrupole_coupling_size_MHz": 0.158, "highest_NQR_line_MHz": 0.079}, "Au": {"Vzz_1e21_V_per_m2": 2.26, "asymmetry": 0.0, "Vzz_axis": "along c", "isotope": "197Au", "quadrupole_coupling_size_MHz": 29.9, "highest_NQR_line_MHz": 15.0}, "Zn1": {"Vzz_1e21_V_per_m2": 0.34, "asymmetry": 0.0, "isotope": "67Zn", "quadrupole_coupling_size_MHz": 1.0, "highest_NQR_line_MHz": 0.301}, "Zn2": {"Vzz_1e21_V_per_m2": 0.69, "asymmetry": 0.0, "isotope": "67Zn", "quadrupole_coupling_size_MHz": 2.05, "highest_NQR_line_MHz": 0.614}}}, "ground_state": {"method": "r²SCAN", "program": "our DFT code", "energy_above_hull_meV_per_atom": 35, "magnetic_order": "none"}, "notes_on_the_results": {"notes": ["By Löwdin's projections in our DFT code, Au's d orbitals hold 9.73 electrons, and dxy + dx²−y² − (dxz + dyz)/2 − dz² is +0.01, with z along the axis of Vzz. These counts move charge from anions to cations, so they compare only between sites with like neighbours, and to about 0.03 electron. A positive imbalance makes Vzz more positive, but uneven p orbitals, which aren't counted, often outweigh it.", "The gradient at Au is less sure than the known error says. Those of linear gold(I) were 11 to 38% too small, and those of square-planar gold(III) up to 1.9 mm/s off, most of all where the measured one is near zero.", "The gradient at Ni1, Ni2 and Ni3 is less sure than the known error says. In our repeats of gradients over 0.3 × 10²¹ V/m² that passed our other checks, our DFT code's and VASP's sizes differed by over a quarter at 17 of 48 sites of Ni, against 4% of the sites of most other elements.", "At Ni1, Ni2, Ni3, Zn1 and Zn2, a coarser mesh of k-points may change the gradient by up to a quarter, or by 0.04 × 10²¹ V/m² where it is small."]}, "run_times": {"this_property": ["Our DFT code, r²SCAN single point with electric field gradients (10 atoms, 3,136 k-points): 48 s on 4 vCPUs (Intel Xeon).", "Our DFT code, r²SCAN single point with electric field gradients on a coarser k-mesh as a check (10 atoms, 1,452 k-points): 33 s on 4 vCPUs (Intel Xeon).", "Our DFT code, r²SCAN single point (10 atoms, 864 k-points): 45 s on 4 vCPUs (AMD EPYC).", "Together these used 8.4 vCPU-minutes."]}}